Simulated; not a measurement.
{"formula": "K2Ga2As2O", "space_group": "C2/m", "property": "relaxed structure and formation energy", "method": {"name": "r²SCAN", "program": "dft", "known_error": "On compounds other than oxides and halides in our tests, it missed measured formation enthalpies by 0.06 eV per atom and volumes by 1.6% on average. Its competing phases and elements may have used any of our builds. Put on one zero, their energies agreed within 0.13 meV per atom in nine of ten, but about one magnetic run in fifty ended in another state."}, "notes": ["A learned potential took the relaxation's first steps, and DFT finished it. No distortion of lower symmetry was looked for, except any that an order of spins or orbitals brings, so the crystal may be unstable against one.", "The hull is built from a list of measured and predicted phases of these elements, in the same method. Most of those were relaxed by a learned potential and then loosely by DFT, which in a few left the potential's cell as it was.", "The formation energy is relative to bcc K, α-Ga, black As (not its usual form) and O₂ molecules.", "Our list of phases has no other structure of this formula, so none was compared.", "The gap in r²SCAN is typically 20 to 30% too narrow, by our tests."], "values": {"formation_energy_eV_per_atom": -1.006, "energy_above_hull_meV_per_atom": 6, "cohesive_energy_eV_per_atom": 3.29, "band_gap_eV": 1.34, "gap_is_direct": false, "least_direct_gap_eV": 1.48, "density_g_per_cm3": 4.01, "volume_Å3_per_atom": 22.69, "magnetic_order": "none", "dimensions_of_bonding": 3, "is_polar": false, "nearest_neighbours_Å": {"Ga–O": 1.88, "Ga–As": 2.49, "K–O": 2.91}, "neighbours": {"K": "2 O at 2.91 Å (87° apart), 5 As (1 at 3.25, 2 at 3.46 and 2 at 3.54 Å) and 4 Ga (2 at 3.40 and 2 at 3.52 Å) [1 more As at 4.23 Å]", "Ga": "1 O at 1.88 Å and 3 As (2 at 2.49 and 1 at 2.56 Å) [GaOAs₃ tetrahedron, angles 101 to 115°]", "As": "3 Ga (2 at 2.49 and 1 at 2.56 Å) and 5 K (1 at 3.25, 2 at 3.46 and 2 at 3.54 Å)", "O": "2 Ga at 1.88 Å (180° apart) and 4 K at 2.91 Å"}, "shortest_distances_of_other_pairs_Å": {"Ga–Ga": 3.19, "K–K": 3.75}, "lowest_mixture_of_other_formulas": [{"formula": "K3Ga3As4", "space_group": "Pnna", "share_of_atoms": 0.714, "formation_energy_eV_per_atom": -0.597, "structure_is_from": "the Materials Project"}, {"formula": "KGaO2", "space_group": "Pbca", "share_of_atoms": 0.286, "formation_energy_eV_per_atom": -2.046, "structure_is_from": "the Materials Project"}], "energy_above_that_mixture_meV_per_atom": 6}, "structure": {"cell": {"a": 12.035, "b": 3.997, "c": 7.67, "beta": 120.58}, "sites": [["K", "4i", 0.4469, 0, 0.691], ["Ga", "4i", 0.1721, 0, 0.0616], ["As", "4i", 0.1988, 0, 0.7514], ["O", "2a", 0, 0, 0]], "relaxed_in": "r²SCAN", "before_relaxation": {"source": "a calculated one from the Alexandria database", "space_group": "C2/m", "cell": {"a": 12.201, "b": 4.049, "c": 7.817, "beta": 120.68}, "sites": [["K", "4i", 0.4454, 0, 0.6917], ["Ga", "4i", 0.1724, 0, 0.061], ["As", "4i", 0.1977, 0, 0.7513], ["O", "2a", 0, 0, 0]]}}, "notes_on_the_results": {"notes": ["Through its 3 As and 1 O, Ga shares edges with 2 Ga, and corners with 3 Ga (Ga–O/As–Ga 107 to 180°). That count leaves out K.", "No moments survive from a start with parallel spins.", "The band gap is indirect, from Γ to a point near k = (1.11, 0, −0.28). The least direct gap lies at a point near k = (0.83, 0, −0.72). Here k is in the reciprocal axes of the conventional cell."]}, "run_times": {"relaxation_and_ground_state": ["The learned potential PET-MAD, first guess at the structure, which DFT may not use (7 atoms): 11 s on 4 vCPUs (AMD EPYC).", "r²SCAN single point, 2 runs (7 atoms): 10 s (60 k-points, spin-polarised) and 15 s (240 k-points) on 4 vCPUs (Intel Xeon).", "r²SCAN relaxation (7 atoms, 60 k-points, 6 steps): 11 s on 4 vCPUs (Intel Xeon).", "r²SCAN single point with band energies, 3 runs (7 atoms, 60 k-points): from 8 s (bands at 10 k-points) to 27 s (bands at 35 k-points) on 4 vCPUs (Intel Xeon), summing to 57 s.", "Together these used 6.9 vCPU-minutes."]}}